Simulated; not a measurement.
{"material": "La(001) on GaN(11−20) (wurtzite structure)", "family": "metal films on ceramics with which they would react", "design": {"metal": "La(001)", "substrate": "GaN(11-20)"}, "interface": "La(001) on GaN(11−20) (wurtzite structure)", "metal_structure": "fcc", "model": "A clean film on a clean face, at 0 K. It is strained to a common cell with at least six of its atoms to a layer, and never to a smaller one or a multiple of that, even where the two lattices match, so it usually meets the face at many different sites. The work of adhesion is the work to part them, or twice the metal's surface energy if that is less. The contact angle follows from it by the Young–Dupré equation.", "method": "r²SCAN+rVV10 with PAW at 450 eV, in the DFT code. The learned potential PET-MAD searched for the face's reconstruction and the film's placing, and DFT relaxed the lowest that it found, with the ceramic's lower half held and the film's outer layers rigid. There is no dipole correction. Each material's crystal and surface energy, and an insulator's band edges, were calculated once beforehand, and aren't among this design's timed runs.", "check_against_measurements": {"summary": "This method failed its check. On 45 pairs that would react, changes in the work of adhesion were 1.3 J/m² from those of liquid drops, mostly read at second hand, where 0.45 was allowed and predicting none gives 0.94. Under half of the large changes had the right sign. The drops' works were divided by 0.78, for temperature. A real drop lies on the products of its reaction, while this film lies on the unreacted crystal. The angle was not scored, and the height and any barrier are unchecked.", "properties": {}}, "known_limit": "The work to part is the strained film's, while the metal's surface energy is the unstrained one. The contact angle, the cap on the work of adhesion and any interface energy therefore mix the two, and may be biased where the strain changes the film's area by over 5%, as it does in this cell. The size of that bias wasn't calculated.", "caution": "Some of these results are doubtful; see the notes after them.", "work_of_adhesion_J_per_m2": 1.68, "work_to_part_J_per_m2": 2.85, "work_to_part_before_sides_relax_J_per_m2": 4.0, "work_to_part_by_PET_MAD_J_per_m2": 2.26, "contact_angle_degrees": 0, "metal_surface_energy_J_per_m2": 0.84, "ceramic_surface_energy_mean_of_both_faces_J_per_m2": 2.18, "first_layer_above_highest_ceramic_atom_angstrom": 2.17, "first_layer_to_nearest_ceramic_atom": {"La–Ga": {"least_angstrom": 3.11, "mean_angstrom": 3.23}, "La–N": {"least_angstrom": 2.23, "mean_angstrom": 2.52}}, "in_the_top_angstrom_of_a_cell_of_the_bare_face": "2 N and 2 Ga", "area_angstrom2": 113.8, "film_principal_strains": [-0.0084, -0.0676], "angle_as_laid_between_film_shortest_in_plane_bond_and_face_shortest_repeat_degrees": 0.0, "k_mesh": [3, 3, 1], "electron_barrier_with_HSE06_edges_eV": 1.32, "ceramic_HSE06_gap_on_its_mesh_eV": 3.25, "barrier_range_over_the_middle_atoms_eV": 0.12, "barrier_definition": "The bulk's HSE06 conduction edge, lined up on the electrostatic potential at the slab's middle atoms, less the slab's r²SCAN+rVV10 Fermi level. The range is the span of those atoms' line-ups. That span is between single sites of a thin, relaxed slab, and isn't the mean's error. In 173 test designs the innermost atoms alone moved the mean by at most about 0.25 eV.", "bulk_HSE06_and_r2SCAN_edges_seconds_on_16_CPUs": 12, "structure_relaxed_by_PET_MAD": {"cell_angstrom": [[0.0, 10.345, 0.0], [-11.003, 0.0, 0.0], [0.0, 0.0, 29.698]], "elements": ["Ga", "Ga", "Ga", "Ga", "Ga", "Ga", "Ga", "Ga", "N", "N", "N", "N", "N", "N", "N", "N", "Ga", "Ga", "Ga", "Ga", "N", "N", "N", "N", "Ga", "Ga", "Ga", "Ga", "N", "N", "N", "N", "Ga", "Ga", "Ga", "Ga", "Ga", "Ga", "Ga", "Ga", "N", "N", "N", "N", "N", "N", "N", "N", "Ga", "Ga", "Ga", "Ga", "Ga", "Ga", "Ga", "Ga", "N", "N", "N", "N", "N", "N", "N", "N", "Ga", "Ga", "Ga", "Ga", "Ga", "Ga", "Ga", "Ga", "N", "N", "N", "N", "N", "N", "N", "N", "Ga", "Ga", "Ga", "Ga", "N", "N", "N", "N", "Ga", "Ga", "Ga", "Ga", "N", "N", "N", "N", "La", "La", "La", "La", "La", "La", "La", "La", "La", "La", "La", "La", "La", "La", "La", "La", "La", "La", "La", "La", "La", "La", "La", "La", "La", "La", "La", "La", "La", "La", "La", "La", "La", "La", "La", "La"], "positions_angstrom": [[-3.49, 5.05, 5.707], [-8.991, 5.05, 5.707], [-3.49, 10.222, 5.707], [-8.991, 10.222, 5.707], [-2.012, 2.463, 5.707], [-7.513, 2.463, 5.707], [-2.012, 7.636, 5.707], [-7.513, 7.636, 5.707], [-3.68, 3.239, 5.5], [-9.181, 3.239, 5.5], [-3.68, 8.412, 5.5], [-9.181, 8.412, 5.5], [-1.822, 0.653, 5.5], [-7.324, 0.653, 5.5], [-1.822, 5.825, 5.5], [-7.324, 5.825, 5.5], [-4.595, 2.587, 7.051], [-10.097, 2.587, 7.051], [-4.595, 7.76, 7.051], [-10.097, 7.76, 7.051], [-4.59, 0.642, 7.08], [-10.091, 0.642, 7.08], [-4.59, 5.815, 7.08], [-10.091, 5.815, 7.08], [-0.906, 5.174, 7.051], [-6.408, 5.174, 7.051], [-0.906, 0.001, 7.051], [-6.408, 0.001, 7.051], [-0.912, 3.228, 7.08], [-6.413, 3.228, 7.08], [-0.912, 8.401, 7.08], [-6.413, 8.401, 7.08], [-3.668, 5.164, 8.689], [-9.169, 5.164, 8.689], [-3.668, 10.337, 8.689], [-9.169, 10.337, 8.689], [-1.834, 2.578, 8.689], [-7.335, 2.578, 8.689], [-1.834, 7.751, 8.689], [-7.335, 7.751, 8.689], [-3.668, 3.215, 8.689], [-9.169, 3.215, 8.689], [-3.668, 8.388, 8.689], [-9.169, 8.388, 8.689], [-1.834, 0.629, 8.689], [-7.335, 0.629, 8.689], [-1.834, 5.802, 8.689], [-7.335, 5.802, 8.689], [-0.924, 5.168, 10.285], [-6.423, 5.172, 10.287], [-0.924, 10.342, 10.277], [-6.419, 10.343, 10.278], [-4.576, 2.588, 10.292], [-10.084, 2.586, 10.279], [-4.58, 7.752, 10.277], [-10.082, 7.753, 10.277], [-0.919, 3.217, 10.28], [-6.412, 3.221, 10.272], [-0.915, 8.389, 10.274], [-6.413, 8.39, 10.277], [-4.588, 0.636, 10.27], [-10.094, 0.634, 10.267], [-4.585, 5.8, 10.281], [-10.09, 5.803, 10.278], [-3.694, 5.169, 11.884], [-9.179, 5.18, 11.87], [-3.695, 0.009, 11.864], [-9.18, 0.004, 11.847], [-1.821, 2.595, 11.879], [-7.308, 2.596, 11.865], [-1.825, 7.754, 11.863], [-7.31, 7.759, 11.871], [-3.658, 3.221, 11.922], [-9.142, 3.234, 11.872], [-3.654, 8.405, 11.878], [-9.139, 8.402, 11.872], [-1.861, 0.646, 11.873], [-7.358, 0.648, 11.869], [-1.86, 5.808, 11.888], [-7.347, 5.816, 11.899], [-4.528, 2.596, 13.554], [-9.998, 2.624, 13.492], [-4.521, 7.785, 13.494], [-9.996, 7.79, 13.49], [-4.643, 0.646, 13.421], [-10.115, 0.647, 13.403], [-4.626, 5.827, 13.444], [-10.119, 5.822, 13.434], [-1.007, 5.204, 13.525], [-6.492, 5.201, 13.544], [-0.985, 10.367, 13.475], [-6.522, 10.387, 13.506], [-0.873, 3.235, 13.436], [-6.381, 3.235, 13.432], [-0.873, 8.4, 13.407], [-6.389, 8.415, 13.45], [-7.068, 13.081, 15.564], [-4.23, 13.004, 17.67], [-12.331, 12.96, 15.61], [-9.61, 10.582, 15.564], [-4.04, 10.289, 15.524], [-12.262, 8.063, 15.611], [-7.11, 18.354, 15.585], [-3.912, 15.902, 15.603], [-9.65, 15.697, 15.598], [-9.43, 14.229, 18.598], [-6.282, 15.266, 18.593], [-1.889, 15.05, 18.588], [-9.584, 10.655, 18.658], [-6.317, 10.86, 18.591], [-1.988, 11.038, 18.603], [-8.72, 7.641, 18.515], [-4.743, 7.975, 18.6], [-1.3, 7.776, 18.713], [-7.429, 12.842, 21.583], [-3.761, 12.842, 21.583], [-11.097, 12.842, 21.583], [-7.429, 9.394, 21.583], [-3.761, 9.394, 21.583], [-11.097, 9.394, 21.583], [-7.429, 16.291, 21.583], [-3.761, 16.291, 21.583], [-11.097, 16.291, 21.583], [-9.263, 14.566, 24.198], [-5.595, 14.566, 24.198], [-1.928, 14.566, 24.198], [-9.263, 11.118, 24.198], [-5.595, 11.118, 24.198], [-1.928, 11.118, 24.198], [-9.263, 7.67, 24.198], [-5.595, 7.67, 24.198], [-1.928, 7.67, 24.198]]}, "structure_relaxed_by_DFT": {"cell_angstrom": [[0.0, 10.345, 0.0], [-11.003, 0.0, 0.0], [0.0, 0.0, 29.698]], "elements": ["Ga", "Ga", "Ga", "Ga", "Ga", "Ga", "Ga", "Ga", "N", "N", "N", "N", "N", "N", "N", "N", "Ga", "Ga", "Ga", "Ga", "N", "N", "N", "N", "Ga", "Ga", "Ga", "Ga", "N", "N", "N", "N", "Ga", "Ga", "Ga", "Ga", "Ga", "Ga", "Ga", "Ga", "N", "N", "N", "N", "N", "N", "N", "N", "Ga", "Ga", "Ga", "Ga", "Ga", "Ga", "Ga", "Ga", "N", "N", "N", "N", "N", "N", "N", "N", "Ga", "Ga", "Ga", "Ga", "Ga", "Ga", "Ga", "Ga", "N", "N", "N", "N", "N", "N", "N", "N", "Ga", "Ga", "Ga", "Ga", "N", "N", "N", "N", "Ga", "Ga", "Ga", "Ga", "N", "N", "N", "N", "La", "La", "La", "La", "La", "La", "La", "La", "La", "La", "La", "La", "La", "La", "La", "La", "La", "La", "La", "La", "La", "La", "La", "La", "La", "La", "La", "La", "La", "La", "La", "La", "La", "La", "La", "La"], "positions_angstrom": [[-3.49, 5.05, 5.707], [-8.991, 5.05, 5.707], [-3.49, 10.222, 5.707], [-8.991, 10.222, 5.707], [-2.012, 2.463, 5.707], [-7.513, 2.463, 5.707], [-2.012, 7.636, 5.707], [-7.513, 7.636, 5.707], [-3.68, 3.239, 5.5], [-9.181, 3.239, 5.5], [-3.68, 8.412, 5.5], [-9.181, 8.412, 5.5], [-1.822, 0.653, 5.5], [-7.324, 0.653, 5.5], [-1.822, 5.825, 5.5], [-7.324, 5.825, 5.5], [-4.595, 2.587, 7.051], [-10.097, 2.587, 7.051], [-4.595, 7.76, 7.051], [-10.097, 7.76, 7.051], [-4.59, 0.642, 7.08], [-10.091, 0.642, 7.08], [-4.59, 5.815, 7.08], [-10.091, 5.815, 7.08], [-0.906, 5.174, 7.051], [-6.408, 5.174, 7.051], [-0.906, 0.001, 7.051], [-6.408, 0.001, 7.051], [-0.912, 3.228, 7.08], [-6.413, 3.228, 7.08], [-0.912, 8.401, 7.08], [-6.413, 8.401, 7.08], [-3.668, 5.164, 8.689], [-9.169, 5.164, 8.689], [-3.668, 10.337, 8.689], [-9.169, 10.337, 8.689], [-1.834, 2.578, 8.689], [-7.335, 2.578, 8.689], [-1.834, 7.751, 8.689], [-7.335, 7.751, 8.689], [-3.668, 3.215, 8.689], [-9.169, 3.215, 8.689], [-3.668, 8.388, 8.689], [-9.169, 8.388, 8.689], [-1.834, 0.629, 8.689], [-7.335, 0.629, 8.689], [-1.834, 5.802, 8.689], [-7.335, 5.802, 8.689], [-0.926, 5.165, 10.284], [-6.421, 5.166, 10.283], [-0.926, 10.338, 10.282], [-6.42, 10.339, 10.279], [-4.577, 2.583, 10.291], [-10.088, 2.579, 10.272], [-4.579, 7.749, 10.278], [-10.087, 7.752, 10.277], [-0.914, 3.219, 10.262], [-6.405, 3.221, 10.255], [-0.913, 8.392, 10.264], [-6.408, 8.392, 10.262], [-4.593, 0.637, 10.255], [-10.101, 0.633, 10.251], [-4.592, 5.804, 10.259], [-10.099, 5.807, 10.256], [-3.7, 5.166, 11.863], [-9.184, 5.176, 11.844], [-3.7, 0.004, 11.856], [-9.187, -0.003, 11.839], [-1.819, 2.589, 11.865], [-7.305, 2.586, 11.852], [-1.82, 7.756, 11.863], [-7.311, 7.755, 11.858], [-3.654, 3.221, 11.892], [-9.138, 3.232, 11.836], [-3.651, 8.402, 11.86], [-9.143, 8.398, 11.852], [-1.862, 0.639, 11.864], [-7.36, 0.641, 11.852], [-1.866, 5.813, 11.862], [-7.353, 5.812, 11.867], [-4.482, 2.614, 13.57], [-9.96, 2.623, 13.475], [-4.502, 7.795, 13.503], [-9.962, 7.804, 13.512], [-4.658, 0.645, 13.395], [-10.135, 0.651, 13.372], [-4.647, 5.829, 13.399], [-10.135, 5.831, 13.388], [-1.054, 5.231, 13.531], [-6.532, 5.206, 13.545], [-1.026, 10.374, 13.511], [-6.561, 10.394, 13.529], [-0.862, 3.253, 13.398], [-6.378, 3.234, 13.404], [-0.866, 8.396, 13.408], [-6.387, 8.411, 13.425], [-6.961, 13.072, 15.527], [-4.056, 13.074, 17.464], [-12.282, 13.03, 15.544], [-9.603, 10.62, 15.525], [-4.01, 10.353, 15.467], [-12.265, 7.997, 15.591], [-7.131, 18.302, 15.51], [-3.954, 15.845, 15.529], [-9.608, 15.547, 15.464], [-9.394, 14.474, 18.847], [-6.179, 15.216, 18.511], [-1.811, 15.024, 18.587], [-9.404, 10.919, 18.768], [-6.18, 10.934, 18.51], [-1.978, 11.094, 18.674], [-8.94, 7.67, 18.753], [-4.839, 7.827, 18.579], [-1.536, 7.869, 18.877], [-7.413, 12.878, 21.456], [-3.745, 12.878, 21.456], [-11.08, 12.878, 21.456], [-7.413, 9.43, 21.456], [-3.745, 9.43, 21.456], [-11.08, 9.43, 21.456], [-7.413, 16.326, 21.456], [-3.745, 16.326, 21.456], [-11.08, 16.326, 21.456], [-9.247, 14.602, 24.071], [-5.579, 14.602, 24.071], [-1.911, 14.602, 24.071], [-9.247, 11.154, 24.071], [-5.579, 11.154, 24.071], [-1.911, 11.154, 24.071], [-9.247, 7.705, 24.071], [-5.579, 7.705, 24.071], [-1.911, 7.705, 24.071]]}, "work_of_adhesion_is_capped": "The calculated work to part is larger than the metal's own work of cohesion, so the work of adhesion is the latter. The work to part is the interface's, and a margin of under about 0.1 J/m² doesn't settle which would break first.", "notes_on_the_results": {"warnings": ["The first layer's atoms have moved sideways against one another by 1.4 Å in rms, so that layer has turned or rearranged under the rest of the film, and the results are for that structure. In PET-MAD this placing takes 2.26 J/m² to part, against a median of 2.24 for all 16.", "Relaxed from where they part, the two sides would give 2.92 J/m². The work to part is less, since a side lies lower when it's relaxed as it was first made.", "In every placing that PET-MAD tried, some atom left its layer, so this interface is not abrupt.", "By PET-MAD's energies of known phases, these two would react, by 0.90 eV an atom. This is their contact before any new phase has grown."]}, "run_times": ["search of a film's placings with PET-MAD (132 atoms): 92 s on 16 vCPUs (Intel Xeon).", "r²SCAN+rVV10 relaxation of a slab, 5 runs (36 to 132 atoms): 152 to 1,484 s each on 16 vCPUs (AMD EPYC, Intel Xeon).", "r²SCAN+rVV10 levels of a slab (132 atoms): 102 s on 16 vCPUs (AMD EPYC)."]}